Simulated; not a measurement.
{"formula": "LaPdPb", "space_group": "P-62m", "property": "orbital make-up of the electronic states", "method": {"name": "r²SCAN, with Löwdin's projections of the states", "program": "our DFT code", "known_error": "In our tests on 61 crystals, our DFT code and VASP agreed within 0.05 eV on a centre and 1 point on a share nine times in ten, but another choice of orbitals often changes a share by 10 to 60% of itself, and typically moves a centre by 0.1 eV, or by 0.3 for an early metal's d and 0.7 for a metal's p."}, "notes": ["Our DFT code projects the states on free atoms' orbitals, made orthogonal by Löwdin's method, and our own script averages over energy, so counts and shares are approximate.", "A shell's centre is the mean energy of the middle 80% of its filled states, over all its element's atoms, and its marks are the means around their 10% and 90% points. Its count includes its share of the bonds, so a formally empty shell has one too.", "Energies are from the Fermi level, and states are counted down to −12 eV, or −17 for La 5d, Pb 6s and Pb 6p. A shell may have gaps between its marks, so its centre is a mean and needn't be a level. Weight in a distant band can pull a mark far out, and the centre too.", "Densities of states are of both spins, and are converged to about 5%, except beside narrow peaks and in dips. Those at the Fermi level are averaged over about 0.1 eV, so beside a steep edge they take in its tail.", "The rest of the states lies in shells that aren't named, such as most elements' outer s, or in no orbital, as between the atoms. Most metals' empty p shells aren't projected on, so their neighbours' counts and shares take in part of that weight.", "The d shell of La is wide enough to take in part of the neighbours' states, so its weight in the filled states and at the Fermi level can be too high.", "The f shell of La is empty in the free atom, so its count is mixed in from other states, and its weight in the filled states and at the Fermi level depends much on the projection.", "These states are calculated without spin–orbit coupling, which would split Pb 6p."], "values": {"filled_shells": {"La 5d": {"electrons_per_atom": 2.1, "centre_eV": -2.33, "lower_mark_eV": -6.1, "upper_mark_eV": -0.5}, "La 4f": {"electrons_per_atom": 0.2, "centre_eV": -1.88, "lower_mark_eV": -4.0, "upper_mark_eV": -0.4}, "Pd 4d": {"electrons_per_atom": 9.3, "centre_eV": -3.36, "lower_mark_eV": -4.0, "upper_mark_eV": -2.5}, "Pb 6s": {"electrons_per_atom": 1.5, "centre_eV": -8.97, "lower_mark_eV": -10.1, "upper_mark_eV": -5.2}, "Pb 6p": {"electrons_per_atom": 2.7, "centre_eV": -2.44, "lower_mark_eV": -4.5, "upper_mark_eV": -0.6}}, "states_at_the_fermi_level_per_eV_per_atom": 0.31, "mean_states_per_eV_per_atom_in_ranges_from_the_fermi_level": {"−1.5 to 0 eV": 0.54, "−0.3 to 0 eV": 0.29, "0 to 0.3 eV": 0.39, "0 to 1.5 eV": 0.68}, "shares_at_the_fermi_level_percent": {"La 5d": 41, "Pb 6p": 25, "Pd 4d": 12, "La 4f": 4, "Pb 6s": 4, "the rest": 15}, "states_at_the_fermi_level_per_eV_per_atom_of_its_element": {"La 5d": 0.38, "La 4f": 0.04, "Pd 4d": 0.11, "Pb 6s": 0.033, "Pb 6p": 0.23}}, "structure": {"cell": {"a": 7.853, "c": 4.218}, "sites": [["La", "3f", 0.4111, 0, 0], ["Pd", "1a", 0, 0, 0], ["Pd", "2d", "1/3", "2/3", 0.5], ["Pb", "3g", 0.7465, 0, 0.5]], "relaxed_in": "r²SCAN", "starting_structure": "a calculated one from the Materials Project"}, "ground_state": {"method": "r²SCAN", "program": "our DFT code", "energy_above_hull_meV_per_atom": 0, "magnetic_order": "none"}, "notes_on_the_results": {"notes": ["Within 1.5 eV of the Fermi level the density of states, per eV and atom and averaged over about 0.1 eV, is highest (1.14) at the upper end of that range. Within 1.5 eV of the Fermi level it is lowest (0.29) at −0.10 eV."]}, "run_times": {"this_property": ["Our DFT code, r²SCAN single point with density of states (9 atoms, 225 k-points, 1,600-point k-mesh for the density of states): 28 s on 16 vCPUs (AMD EPYC)."]}}